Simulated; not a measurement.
{"formula": "Ca2Al2Sn2O9", "space_group": "Pbcn", "property": "point defect", "of": {"defect": "Al on Sn's site"}, "method": {"name": "r²SCAN supercell at one k-point, searched from several starting structures in PBEsol, relaxed in VASP, given its energies by single points in our DFT code, corrected for its size, and set against HSE06's band edges", "program": "VASP 6.6.1 for the supercells' structures, with our DFT code for their energies, our DFT code for the band edges and the permittivity, and pydefect 0.10.1 for the correction", "known_error": "This sort of defect wasn't checked systematically, but donors' levels deeper than 0.1 eV were 0.4 eV from measured ones on average, and anion vacancies' 0.6 eV; formation energies were 0.5 eV off for Schottky and Frenkel pairs, nearly all in halides, and a like calculation of neutral oxygen vacancies was 0.8 eV off. All those tests but the oxygen vacancies' had VASP's energies for the supercells, and not our DFT code's. The cells weren't relaxed again in our DFT code, which would usually change the energies only slightly. A capture's relaxation and emission peak are more sensitive to that."}, "notes": ["Charges from +3 to −1 were calculated, in a supercell of 120 atoms whose images lie 10.5 Å apart. There, at one mean-value k-point, away from Γ, VASP relaxed 16 defect structures with PBEsol, and then, with r²SCAN, the best at each charge that the defect held. A relaxation stops, often at its first step in the second functional, once it is predicted to gain under 4 meV more in the first or 8 meV in the second, and that gain is counted. One that runs out of steps may have up to 50 meV left. The size correction (after Kumagai and Oba) uses a static permittivity of 9.0 to 9.9 by axis.", "The remaining notes are on the crystal's structure and ground state.", "The gap in r²SCAN is typically 20 to 30% too narrow, by our tests."], "structure": {"cell": {"a": 8.995, "b": 5.5, "c": 14.914}, "sites": [["Ca", "8d", 0.0669, 0.1376, 0.1459], ["Al", "8d", 0.1568, 0.3093, 0.5286], ["Sn", "8d", 0.1554, 0.3661, 0.834], ["O", "4c", 0, 0.4732, 0.25], ["O", "8d", 0.0146, 0.2279, 0.9259], ["O", "8d", 0.1618, 0.3089, 0.4095], ["O", "8d", 0.1674, 0.0353, 0.7723], ["O", "8d", 0.2271, 0.4199, 0.0717]], "relaxed_in": "r²SCAN", "starting_structure": "a measured one from the Crystallography Open Database"}, "values": {"host_band_gap_eV": 4.84, "stable_charges": null, "transition_levels": [{"charges": "+2/+1", "above_valence_band_eV": null, "below_conduction_band_eV": null}, {"charges": "+1/0", "above_valence_band_eV": null, "below_conduction_band_eV": null}, {"charges": "0/-1", "above_valence_band_eV": null, "below_conduction_band_eV": null}], "formation_energy_with_fermi_level_at_valence_band_top_eV": {"+2": null, "+1": null, "0": 2.13, "-1": 3.57}, "formation_energy_with_fermi_level_in_mid_gap_eV": 1.15, "growth_for_these_energies": {"favours_the_defect": "most", "chemical_potentials_from_elements_at_0_K_eV": {"Al": -6.62, "Sn": -3.69}, "in_equilibrium_with": ["O₂ gas at 1000 K and 1 bar", "solid CaAl₂O₄ from the Materials Project"]}, "opposite_growth": {"chemical_potentials_from_elements_at_0_K_eV": {"Al": -4.2, "Sn": 0.0}, "in_equilibrium_with": ["elemental Sn", "solid CaSnO₃ from the Materials Project", "solid SnO₂ from the Materials Project"], "adds_to_formation_energy_eV": 1.27}, "unpaired_electrons": {"+2": null, "+1": null, "0": 1, "-1": 0}, "capture_of_a_carrier": {"charge_before": 0, "captures": "electron", "zero_phonon_line_eV": 3.4, "relaxation_energy_eV": null, "mean_phonon_energy_meV": null, "huang_rhys_factor": null, "classical_barrier_to_nonradiative_capture_eV": null, "emission_peak_if_radiative_eV": null, "emission_width_at_300_K_eV": null}}, "ground_state": {"method": "r²SCAN", "program": "our DFT code", "energy_above_hull_meV_per_atom": 0, "magnetic_order": "none"}, "notes_on_the_results": {"notes": ["Aligned by the mean electrostatic potential, HSE06's valence-band top lies 0.83 eV below r²SCAN's, and its conduction-band bottom 0.21 eV above r²SCAN's, whose gap is 3.79 eV with the supercell's settings. These values leave out spin–orbit coupling, which hardly changes the ground state's gap. Unless it is said below, a deep level stays put while those edges move, so its depth changes by that edge's shift.", "The formation energies and levels are from single points in our DFT code with r²SCAN, at the same k-point, on the structures that VASP relaxed: the perfect cell's and the defect's at charges of +2, +1, 0 and −1. The elements' energies are our DFT code's too, as the chemical potentials are. The structures, the spins, the orbitals that decide which states count and the relaxation that follows a capture are VASP's. So are r²SCAN's own gap and band edges above, and the energy by which the perfect crystal traps a carrier, which therefore compares only roughly with the energies here. Any other structure's energy is VASP's, plus the two codes' difference at the nearest of those charges.", "At a charge of −1, it has 6 O at 1.87 to 2.22 Å, where Sn had 6 O at 2.02 to 2.21 Å. At a charge of 0, with one unpaired electron and 75% of the atoms' spin on two O, it has 6 O at 1.87 to 2.05 Å, where Sn had 6 O at 2.02 to 2.21 Å. At a charge of +1, it has 5 O at 1.79 to 2.10 Å, where Sn had 6 O at 2.02 to 2.21 Å (of which 1 O is now 2.74 Å away), and lies 0.5 Å off the site, and one O atom has moved 1.2 Å off its site, and two O have formed a bond of 1.53 Å. At a charge of +2, with one unpaired electron and 65% of the atoms' spin on two O, it has 5 O at 1.76 to 2.22 Å, where Sn had 6 O at 2.02 to 2.21 Å (of which 1 O is now 2.82 Å away), and lies 0.6 Å off the site, and one O atom has moved 1.3 Å off its site, and two O have formed a bond of 1.46 Å.", "At a charge of 0 the defect can capture an electron from the conduction-band bottom, which frees 3.40 eV. The energy that the atoms then give to phonons is too sensitive to the small forces that were left on the initial structure, so it isn't given, and nor is what follows from it. Any error in HSE06's gap passes into these energies.", "O₂ is taken as no richer than at 1000 K and 1 bar, and all else is at 0 K. With the Fermi level less than 1.27 eV below the conduction-band bottom its energy is below zero, so it would form until it had pushed the Fermi level back.", "By this method, the last hole at a charge of +2 and +1 is bound hardly more deeply, if at all, than one that traps itself in the perfect crystal, which gains 0.80 eV with its self-interaction avoided. So it may belong or pass to the host, and those charges may not be stable. The charge +1 is stable by only 0.08 eV, which is within this method's error, so it may not be stable at all. This Al has no valence electron left to give once the defect's charge is −1, so at +1 the further holes are on the host's atoms. Only the nearest neighbours are listed, so longer bonds may be left out. HSE06 often makes so wide a gap too narrow, by a few tenths of an eV or, in the widest, by over 2 eV, so levels may lie further from one edge or both than is given, and one just inside the true gap may be missed. The edges' error also passes into the formation energies of charged states, and of those with a shallow or localised carrier.", "With two or more holes, this defect may have a lower structure than the search found, since two O atoms can then bond, and not every pair was tried. So the values that this is likeliest to change aren't given, and the others are for the structures that were found."]}, "run_times": {"this_property": ["Our DFT code, HSE06 single point with band energies (60 atoms, 8 k-points, bands at 1 k-point): 2.9 min on 32 vCPUs (Intel Xeon).", "Our DFT code, r²SCAN single point with band energies (60 atoms, 30 k-points, bands at 4 k-points): 17 s on 16 vCPUs (Intel Xeon).", "Our DFT code, r²SCAN DFPT Γ-point phonons, permittivity and Born charges with their ground state (60 atoms, 12 k-points, further k-points of its own for the field's response): 10 s on one H100 GPU.", "pydefect, finite-size charge corrections, 19 runs: 2 to 3 s each on 4 vCPUs (AMD EPYC), summing to 44 s.", "Our DFT code, r²SCAN single point, 5 runs (120 atoms, 1 k-point): from 42 s to 1.7 min (charged cell) on 4 vCPUs (Intel Xeon), summing to 6.3 min.", "Its runs, timed or not, include those on the perfect crystal, and any on an element, but not those behind its hull of competing phases."]}}